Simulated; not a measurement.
{"formula": "Na3Pu2TiS6", "space_group": "C2/m", "property": "effective masses", "method": {"name": "r²SCAN without spin–orbit coupling or phonons, as the bare bands' conductivity masses, averaged over each edge's carriers at 300 K", "program": "The DFT code and BoltzTraP2 26.3.1", "known_error": "Our tests don't cover masses that fail their checks, or that are from a gap under 0.1 eV."}, "notes": ["Carrier masses, by BoltzTraP2 on the DFT code's bands in r²SCAN without spin–orbit coupling, whose gap is 0.10 eV. They are averaged over the carriers in all of a band edge's valleys at 300 K, with one relaxation time. Below, k is in the reciprocal axes of the conventional cell. The figures in these notes are only a guide, and aren't given as values.", "In reality an actinide's 5f bands are much changed by spin–orbit coupling and by correlation, which are left out, so the figures for any edge that is made of them are only a rough guide.", "The remaining notes are on the crystal's structure and ground state.", "A partly filled 5f shell has several states in r²SCAN, and a calculation can end in one that is up to 0.1 eV per atom above the lowest, with another gap and another ranking of the magnetic orders.", "r²SCAN puts the filled 5f levels of plutonium too high and the empty ones too low, so the real gap may be much wider than r²SCAN's.", "r²SCAN can choose the wrong magnetic order, or give one to a crystal that really has none."], "caution": "Some of these results are doubtful; see the notes after them.", "values": {"electron_mass_mₑ": null, "hole_mass_mₑ": null}, "structure": {"cell": {"a": 6.773, "b": 11.892, "c": 6.983, "beta": 109.25}, "sites": [["Na", "2a", 0, 0, 0], ["Na", "4g", 0, 0.333, 0], ["Pu", "4h", 0, 0.1659, 0.5], ["Ti", "2d", 0, 0.5, 0.5], ["S", "4i", 0.2614, 0, 0.7246], ["S", "8j", 0.2282, 0.3465, 0.7232]], "relaxed_in": "r²SCAN", "starting_structure": "a calculated one from the Alexandria database"}, "ground_state": {"method": "r²SCAN", "program": "dft", "energy_above_hull_meV_per_atom": 32, "magnetic_order": "ferromagnetic", "kind_of_order_is_decided_in_this_method": false}, "notes_on_the_results": {"notes": ["Electrons, whose edge lies at the zone-boundary point k = (0, 1, 0): 0.48 mₑ along b, 1.14 at 5° from the normal to the bc plane and 2.38 at 5° from c, with a harmonic mean of 0.89. Their density-of-states mass, that of one band with both spins which would hold as many carriers as all their valleys do, is 0.62 mₑ. At the edge's own wavevector, the next band of its spin lies 0.31 eV higher. Among the states within 0.1 eV of the edge, that vertical distance falls to about 0.21 eV. The other spin's edge lies about 0.64 eV higher.", "Holes, whose edge lies at a point near k = (0.3, 0, 0.03): 0.80 mₑ along b, 1.82 at 12° from a and 7.06 at 12° from the normal to the ab plane, with a harmonic mean of 1.54. Their density-of-states mass, that of one band with both spins which would hold as many carriers as all their valleys do, is 1.93 mₑ. At the edge's own wavevector, the next band of its spin lies 0.37 eV lower. Among the states within 0.1 eV of the edge, that vertical distance falls to about 0.21 eV. The other spin's edge lies about 1.96 eV lower.", "With a gap under 0.1 eV the masses are unsure, since a slight error in the levels could close it, or change a light mass greatly.", "The remaining notes are on the crystal's structure and ground state.", "The ground state's moments on plutonium are the spins alone, without the orbital moments that spin–orbit coupling brings. The real moments on plutonium, and their order, may be quite different, or they may vanish.", "The magnetic order is undecided, since the lowest states are too close to rank with confidence.", "The gap depends on the order: in r²SCAN and on the same k-points, another state, with opposed spins and no net moment, has a gap that is 0.13 eV wider."]}, "run_times": {"this_property": ["r²SCAN single point with band energies, 6 runs (12 atoms, 480 k-points, spin-polarised): from 77 s (bands at 320 k-points) to 4.1 min (bands at 251 k-points) on 16 vCPUs, summing to 15 min.", "BoltzTraP2, band interpolation and Boltzmann transport (12 atoms, 8 bands, 577 irreducible k-points): 11 s on 4 vCPUs (AMD EPYC).", "Together these used 3.9 vCPU-hours."]}}